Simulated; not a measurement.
{"formula": "TmBe13", "space_group": "Fm-3c", "property": "surface energy and work function", "of": {"face": "(1 1 0)", "termination": "Be, with 2 Be at 0.23 Å beneath it as cut"}, "method": {"name": "r²SCAN on a slab", "program": "our DFT code", "known_error": "In our r²SCAN tests, work functions were 0.2 eV too low on average and up to 0.7 (37 faces of 16 crystals), and five elements' mean surface energies within 21% of measurement; compounds' are untested."}, "notes": ["The surface stress is rough: in our test on one face of a metal, it went from 0.8 to 1.9 N/m with the mesh and the thickness.", "The cut breaks 55.1 Be–Be (2.13 to 2.32 Å) and 22.0 Tm–Be (2.98 Å) bonds per nm², for the two new faces together.", "The slab is bare and stoichiometric. A learned potential (PET-OMat) chose its cut and starting positions, from which r²SCAN relaxed it. A reconstruction may have been missed, and no other thickness was tried.", "The remaining notes are on the crystal's structure and ground state.", "Tm is calculated as trivalent, with its 4f electrons held in the core, so their moment and levels are left out. Its PAW file is pslibrary's, regenerated with an added f projector that was set by agreement with VASP."], "structure": {"cell": {"a": 10.132}, "sites": [["Tm", "8a", 0.25, 0.25, 0.25], ["Be", "8b", 0, 0, 0], ["Be", "96i", 0, 0.1144, 0.1768]], "relaxed_in": "r²SCAN", "starting_structure": "a calculated one from the Materials Project", "slab": {"atoms": 84, "thickness_A": 10.7, "surface_cell": {"a": 7.16, "b": 10.13, "gamma": 90.0}}}, "values": {"surface_energy_J_per_m2": 2.58, "work_function_eV": 5.2, "tensile_surface_stress_averaged_over_directions_N_per_m": 0.6, "outer_atoms_move_out_from_slab_middle_A": {"Be": -0.19}}, "ground_state": {"method": "r²SCAN", "program": "our DFT code", "energy_above_hull_meV_per_atom": 0, "magnetic_order_without_4f_moments": "none"}, "notes_on_the_results": {"notes": ["Another cut of this face gives 2.59 J/m²."]}, "run_times": {"this_property": ["The learned potential PET-OMat, first guess at the structure, which DFT may not use (28 atoms): 18 s on 4 vCPUs (AMD EPYC).", "The learned potential PET-OMat, screening and relaxations of candidate slabs, 4 runs: from 75 s (at most 112 atoms, 1 face) to 5.0 min (at most 200 atoms, 5 faces) on 16 vCPUs (AMD EPYC), summing to 13 min.", "Our DFT code, r²SCAN relaxation in a fixed cell, 6 runs (cell with vacuum): from 24 s (84 atoms, 36 k-points, 4 steps) to 2.1 min (84 atoms, 24 k-points, 4 steps) on 16 vCPUs, summing to 6.9 min.", "Our DFT code, r²SCAN single point, 10 runs: from 28 s (28 atoms, 768 k-points) to 3.8 min (84 atoms, 48 k-points, cell with vacuum) on 16 vCPUs, summing to 15 min.", "Together these used 9.5 vCPU-hours.", "These runs were for 6 cuts of its faces together."]}}